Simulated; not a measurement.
{"material": "5 layers of H-MoTe₂, stacked as AbA CaC BcB CaC AbA", "series": ["5 layers of H-MoTe₂: the stacking changes"], "method": "Plane-wave PAW DFT in VASP, with static nuclei and a dipole correction, for a free-standing stack. It's relaxed in r²SCAN+rVV10 at 380 eV and 12×12 k-points, and again in each of rev-vdW-DF2, optB86b-vdW and LDA, on that method's own lattice. The lattice is the lone layer's. HSE06-D3(BJ) gives single points on the r²SCAN+rVV10 structures, at 350 eV and 6×6 k-points. Levels are generalised Kohn–Sham ones, on the mesh and the lines of symmetry, or for HSE06 on its mesh and at the main method's edges and valleys. Spin–orbit coupling is left out unless it's named, and starts with spin were tried in r²SCAN+rVV10. Each layer's type of structure is assumed, and it may never have been made in that form. The stacking is chosen, and keeps its threefold symmetry. It needn't be the lowest. The FFT grids are set by hand, so that compared runs share them, and VASP warns wherever one is under its accurate size.", "definitions": "A stacking's letters are its planes' sites from the bottom, with capitals for the anions and a space between layers. Two layers are parallel if the sites run the same way from the first plane of each to its second. The binding energy is against the layers alone on the same lattice, per area of one interface, and a spacing is between the facing planes of atoms. The potential's step is the electrostatic potential in the vacuum above less that below, and so is positive where the dipole points up. An electron's vacuum level is that much higher below than above. The polarisation is the dipole per area, which is ε₀ times the step. The moved electrons are those that cross the middle of a gap as the layers are put together.", "known_errors": ["Against measurements, r²SCAN+rVV10's mean absolute error, as a share of their mean, is 16% for the steps of BN's and four dichalcogenides' parallel stacks of 2 to 6 layers (chiefly Wang et al., arXiv:2108.07659, and Cao et al., arXiv:2407.20303; 14 values, mostly too low; 18% in changes between like cases, with 13 of 16 the right way; mark met); 0.3% for hexagonal layers' lattice constants, against their bulk crystals' (11 values, mostly too high; 2.2% in changes between like cases, with 53 of 53 the right way; mark met); 1.6% for the distances between layers' middles, against their bulk crystals' (13 values, mostly too high; 3.4% in changes between like cases, with 67 of 67 the right way; mark met). The marks are our own, and were set beforehand.", "r²SCAN+rVV10's steps are 10% off measured ones in bilayers and 20% in thicker stacks, for BN and dichalcogenides. It puts MoS₂'s above those of WS₂, MoSe₂ and WSe₂, where the one study of all four puts it lowest.", "The LDA has no long-range dispersion. Its binding energies in an early sample of bilayers differ from r²SCAN+rVV10's by 34% (144 cases, mostly below, and 50% at worst).", "Band edges and gaps weren't checked against measurements. These methods' gaps, HSE06's included, are usually under a free layer's quasiparticle gap."], "layers": [{"layer": "H-MoTe₂", "structure": "trigonal prismatic (H)", "r²SCAN+rVV10": {"own_lattice_constant_A": 3.536, "strain_percent": 0.0, "size_of_its_own_step_V": 0.0}}], "each_layer_against_the_one_below": ["parallel", "parallel", "parallel", "parallel"], "lattice_constant_A": {"r²SCAN+rVV10": 3.536, "LDA": 3.465}, "spacings_from_the_bottom_A": {"r²SCAN+rVV10": [3.567, 3.56, 3.56, 3.567], "LDA": [3.331, 3.344, 3.344, 3.331]}, "potential's_step_mV": {"r²SCAN+rVV10": 0.0, "LDA": 0.0, "HSE06-D3(BJ)": 0.0}, "methods_agree_on_its_sign": "too small to tell", "polarisation_pC_per_m": {"r²SCAN+rVV10": 0.0, "LDA": 0.0, "HSE06-D3(BJ)": 0.0}, "rise_of_the_mean_potential_at_the_atoms_from_each_layer_to_the_next_mV": {"r²SCAN+rVV10": [57.3, 51.3, -51.3, -57.3], "LDA": [79.6, 64.8, -64.8, -79.6], "HSE06": [59.3, 51.6, -51.6, -59.3]}, "electrons_moved_up_across_each_gap_1e12_per_cm2": {"r²SCAN+rVV10": [-1.64, -1.6, 1.6, 1.64]}, "gap_eV": {"r²SCAN+rVV10": 0.997, "LDA": 0.762, "HSE06": 1.33}, "valence_and_conduction_edges_against_the_vacuum_above_eV": {"r²SCAN+rVV10": [-5.048, -4.051], "LDA": [-5.07, -4.308], "HSE06": [-5.2, -3.87]}, "their_places": {"r²SCAN+rVV10": ["Γ, with 9%, 27%, 27%, 27% and 9% on the layers from the bottom", "0.60 of the way from Γ to K, with 5%, 23%, 44%, 23% and 5% on the layers from the bottom"], "HSE06": ["Γ, with 9%, 27%, 28%, 27% and 9% on the layers from the bottom", "0.60 of the way from Γ to K, with 5%, 23%, 43%, 23% and 5% on the layers from the bottom"]}, "r²SCAN+rVV10_structure": {"cell_A": [[3.0624, -1.7681, 0.0], [3.0624, 1.7681, 0.0], [0.0, 0.0, 45.0]], "fractional_positions": {"Te": "0.0000 0.0000 0.1418; 0.0000 0.0000 0.2217; 0.6667 0.6667 0.3010; 0.6667 0.6667 0.3809; 0.3333 0.3333 0.4600; 0.3333 0.3333 0.5400; 0.6667 0.6667 0.6191; 0.6667 0.6667 0.6990; 0.0000 0.0000 0.7783; 0.0000 0.0000 0.8582", "Mo": "0.3333 0.3333 0.1817; 0.0000 0.0000 0.3410; 0.6667 0.6667 0.5000; 0.0000 0.0000 0.6590; 0.3333 0.3333 0.8183"}}, "run_times": ["r²SCAN+rVV10 relaxation in VASP, 3 runs (3 atoms): 48 to 163 s each on 8 vCPUs (AMD EPYC, Intel Xeon).", "r²SCAN+rVV10 relaxation in VASP (15 atoms): 1,727 s on 16 vCPUs (Intel Xeon).", "r²SCAN+rVV10 single point and bands in VASP (15 atoms): 405 s on 32 vCPUs (AMD EPYC).", "rev-vdW-DF2 relaxation in VASP, 2 runs (3 atoms): 57 to 74 s each on 8 vCPUs (AMD EPYC).", "rev-vdW-DF2 relaxation in VASP (15 atoms): 483 s on 16 vCPUs (AMD EPYC).", "rev-vdW-DF2 single point and bands in VASP (15 atoms): 287 s on 16 vCPUs (AMD EPYC).", "rev-vdW-DF2 single point and bands with spin–orbit coupling in VASP (15 atoms): 1,009 s on 32 vCPUs (AMD EPYC).", "optB86b-vdW relaxation in VASP, 2 runs (3 atoms): 52 to 81 s each on 8 vCPUs (AMD EPYC).", "optB86b-vdW relaxation in VASP (15 atoms): 670 s on 16 vCPUs (AMD EPYC).", "optB86b-vdW single point and bands in VASP (15 atoms): 208 s on 16 vCPUs (AMD EPYC).", "LDA relaxation in VASP, 2 runs (3 atoms): 38 to 40 s each on 8 vCPUs (AMD EPYC).", "LDA relaxation in VASP (15 atoms): 332 s on 16 vCPUs (AMD EPYC).", "LDA single point and bands in VASP (15 atoms): 233 s on 16 vCPUs (AMD EPYC).", "r²SCAN+rVV10 single points with spin in VASP (15 atoms): 982 s on 16 vCPUs (AMD EPYC).", "r²SCAN+rVV10 single points of the layers, together and alone, in VASP (15 atoms): 566 s on 16 vCPUs (AMD EPYC).", "HSE06-D3(BJ) single point in VASP (15 atoms): 2,279 s on 32 vCPUs (AMD EPYC)."]}